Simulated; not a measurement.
{"material": "Ta₂Si on AlGaN₂(0001)", "family": "contacts to nitride semiconductors", "design": {"semiconductor": "AlGaN2", "face": "(0001)", "contact": "Ta2Si"}, "name": "Ta₂Si on AlGaN₂(0001)", "semiconductor": "AlGaN2", "semiconductor_face": "(0001)", "contact": "Ta2Si", "contact_structure": "CuAl₂ type", "contact_space_group": "I4/mcm", "spin": "none, so any magnetic order is left out", "terminating_element": null, "segregated_element": null, "method": "Periodic cells of alternating semiconductor and contact, each with two interfaces and its own orientation of the contact, which takes the strain. The learned potential PET-MAD chose each cell's endings and arrangement. Our DFT code then relaxed all but the semiconductor's middle in r²SCAN (PAW, 480 eV). A barrier joins r²SCAN's Fermi level to the bulk's HSE06 band edges through the electrostatic potential in that middle, with spin–orbit coupling in the valence edge. It is the named face's, and the interface energy is the mean of that face's and the opposite one's. The interface energy is against the bulk semiconductor and the strained contact, whose strain energy is the learned potential's, at the chemical potentials given, which are in the middle of any range that is left free, and against the pure element for any added atoms. That with no reservoir has each cell at the potentials that favour it least, of those that the two crystals allow with the difference between the two mixed elements held as given. A relaxation has settled once its forces are under 0.12 eV/Å and the next step promises under 0.03 eV, or once they are under 0.35 eV/Å and two steps have gained under 0.03 eV.", "check_against_measurements": {"summary": "This method failed its comparison with measurements on such contacts. Against published electron barriers of 13 contacts on GaN and AlN, it was 1.16 eV off (root mean square), though studies of n-type and p-type layers differ by more than that among themselves. Within one study, the difference between two contacts was 1.00 eV off, which is worse than the 0.42 eV of predicting none. AlGaN₂, BN, most compounds and interface energies are unchecked. That comparison came before the search was made to favour stoichiometric faces, and a rerun of most of its cases was still worse than predicting none. The calculated gaps of GaN and AlN are 3.15 and 5.61 eV, against a measured 3.43 (Liu et al., MRS Proceedings) and 6.02 (Physical Review B 82, 075208, 2010). So these values are this method's, and aren't known to be a real contact's.", "properties": {}}, "notes": ["with one cell, the barrier is that of the arrangement found, and another search could give a different one", "across this face the ordered alloy is a stack of pure planes, and each face is tried with only three of its four endings, so which parent compound's layer the contact meets, and a surplus of up to a plane, needn't be a preference", "on this polar face the barrier is rough, as the potential's slope in the semiconductor's middle is followed in a straight line to the face", "every interface is clean and at 0 K; the search lets the outer 3 to 4 Å of each crystal mix, which for a reactive metal can take up most or all of the contact, as that may be only 11 Å thick", "the search is short and can miss the lowest arrangement, and the barriers have no image lowering or band bending", "the k-mesh is shifted to leave out the zone's centre, so states at a band's very edge aren't sampled; a negative barrier means that the Fermi level lies in the band, and its size is rough", "VASP supplied the band edges' small steps from the k-mesh to the true extrema, and the spin–orbit shift", "the two mixed elements' chemical potentials differ as the energies of formation of AlN and GaN do, or as nearly as the contact allows", "in choosing the cells, any more or less N than a stoichiometric face has was priced at whichever end of the semiconductor's range of chemical potentials favours it least", "AlGaN₂ is an ordered crystal, which stands for the alloy with equal parts", "the search could add or remove outer atoms, so the element that meets the contact needn't be the one that usually ends this face"], "caution": "Some of these results are doubtful; see the notes after them.", "electron_barrier_eV": 0.81, "hole_barrier_eV": 3.37, "hse06_band_gap_eV": 4.18, "interface_energy_J_per_m2": 1.68, "interface_energy_with_no_reservoir_J_per_m2": 2.69, "values_are": "means over the cells", "cells_without_a_result": 0, "barrier_standard_error_eV": 0.27, "barrier_standard_error_is": "from the 0.27 eV by which such a contact's cells usually scatter", "chemical_potentials_against_the_elements_eV": {"Al": -2.6, "Ga": -0.65, "N": -0.65, "Ta": -0.46, "Si": -0.92}, "cells": [{"contact_face": "(110)", "contact_strains_percent": [-4.5, -5.0], "area_angstrom2": 60.0, "formula": "Al28Ga28N62Si18Ta44", "electron_barrier_eV": 0.81, "hole_barrier_eV": 3.37, "interface_energy_J_per_m2": 1.68, "rough_electron_barrier_at_the_opposite_face_eV": 1.47, "k_mesh": [4, 4, 1], "largest_force_eV_per_angstrom": 0.077, "relaxation_settled": true, "thickest_mixed_layer_angstrom": 0.0, "contact_atoms": 62, "contact_atoms_over_3.6_angstrom_from_the_semiconductors": 45, "structure_from_the_learned_potential": {"lattice_angstrom": [[-1.573, 8.172, 0.0], [-6.291, -5.448, 0.0], [0.486, 1.77, 37.361]], "species": ["Ta", "Ta", "Ta", "Si", "Si", "Si", "Si", "Si", "Si", "Ta", "Ta", "Ta", "Ta", "Ta", "Ta", "Ta", "Ta", "N", "N", "N", "N", "N", "N", "N", "Ga", "Ga", "Ga", "Ga", "Ga", "Ga", "Ga", "N", "N", "N", "N", "N", "N", "N", "Al", "Al", "Al", "Al", "Al", "Al", "Al", "N", "N", "N", "N", "N", "N", "N", "Ga", "Ga", "Ga", "Ga", "Ga", "Ga", "Ga", "N", "N", "N", "N", "N", "N", "N", "Al", "Al", "Al", "Al", "Al", "Al", "Al", "N", "N", "N", "N", "N", "N", "N", "Ga", "Ga", "Ga", "Ga", "Ga", "Ga", "Ga", "N", "N", "N", "N", "N", "N", "N", "Al", "Al", "Al", "Al", "Al", "Al", "Al", "N", "N", "N", "N", "N", "N", "N", "Ga", "Ga", "Ga", "Ga", "Ga", "Ga", "Ga", "Al", "N", "N", "N", "N", "N", "N", "Al", "Al", "Al", "N", "Al", "Al", "Al", "Ta", "N", "N", "N", "N", "N", "N", "Ta", "Ta", "Ta", "Ta", "Ta", "Ta", "Ta", "Ta", "Ta", "Ta", "Ta", "Si", "Si", "Si", "Si", "Si", "Si", "Ta", "Ta", "Ta", "Ta", "Ta", "Ta", "Ta", "Ta", "Ta", "Ta", "Ta", "Ta", "Si", "Si", "Si", "Si", "Si", "Si", "Ta", "Ta", "Ta", "Ta", "Ta", "Ta", "Ta", "Ta", "Ta"], "cartesian_positions_angstrom": [[-0.486, -0.008, -15.515], [-3.62, 3.626, -15.461], [-5.204, -0.954, -15.446], [-6.008, 3.144, -14.668], [-4.42, 1.324, -14.666], [-2.823, 5.928, -14.565], [-2.798, -0.478, -14.578], [-1.272, 4.052, -14.548], [-6.01, -3.21, -14.552], [-6.747, 0.864, -13.697], [-3.635, -2.77, -13.698], [-2.101, 1.802, -13.68], [-5.947, -4.859, -12.51], [-4.717, 2.708, -12.474], [-2.69, 4.642, -12.4], [-3.991, -0.015, -12.412], [-6.204, -1.858, -12.281], [-0.012, 0.024, -10.582], [-1.51, 2.81, -10.581], [-3.098, 5.409, -10.539], [-3.187, -0.036, -10.529], [-6.244, -0.113, -10.554], [-4.819, -2.676, -10.538], [-4.718, 2.732, -10.474], [-1.576, -0.926, -9.945], [-6.307, 1.725, -9.933], [-3.063, 1.84, -9.922], [-4.789, 4.604, -9.922], [-6.314, -3.614, -9.778], [-1.521, 4.542, -9.729], [-4.73, -0.941, -9.705], [-1.572, -0.911, -7.968], [-6.298, 1.794, -7.966], [-3.123, 1.82, -7.958], [-4.734, 4.557, -7.956], [-6.299, -3.642, -7.865], [-1.571, 4.547, -7.833], [-4.71, -0.907, -7.815], [-4.719, 2.724, -7.377], [-1.573, 8.147, -7.329], [-3.168, 5.459, -7.321], [-3.119, 0.013, -7.316], [-1.581, 2.718, -7.28], [-4.716, -2.738, -7.277], [-6.287, 0.015, -7.267], [-4.719, -2.731, -5.414], [-6.29, 0.008, -5.407], [-3.135, 0.007, -5.439], [-4.719, 2.724, -5.478], [0.0, -0.009, -5.448], [-1.579, 2.724, -5.416], [-3.156, 5.453, -5.442], [-6.296, -3.64, -4.749], [-1.579, 4.546, -4.749], [-4.71, -0.907, -4.75], [-6.286, 1.827, -4.752], [-1.571, -0.908, -4.75], [-3.155, 1.819, -4.752], [-4.716, 4.532, -4.753], [-6.291, -3.632, -2.798], [-1.573, 4.54, -2.798], [-4.718, -0.908, -2.798], [-6.291, 1.816, -2.798], [-1.573, -0.908, -2.798], [-3.145, 1.816, -2.798], [-4.718, 4.54, -2.798], [-4.718, -2.724, -2.226], [-6.291, 0.0, -2.226], [-3.145, 0.0, -2.226], [-4.718, 2.724, -2.226], [0.0, 0.0, -2.226], [-1.573, 2.724, -2.226], [-3.145, 5.448, -2.226], [-4.718, -2.724, -0.334], [-6.291, 0.0, -0.334], [-3.145, 0.0, -0.334], [-4.718, 2.724, -0.334], [0.0, 0.0, -0.334], [-1.573, 2.724, -0.334], [-3.145, 5.448, -0.334], [-6.291, -3.632, 0.334], [-1.573, 4.54, 0.334], [-4.718, -0.908, 0.334], [-6.291, 1.816, 0.334], [-1.573, -0.908, 0.334], [-3.145, 1.816, 0.334], [-4.718, 4.54, 0.334], [-6.291, -3.632, 2.3], [-1.573, 4.54, 2.3], [-4.718, -0.908, 2.3], [-6.291, 1.816, 2.3], [-1.573, -0.908, 2.3], [-3.145, 1.816, 2.3], [-4.718, 4.54, 2.3], [-4.718, -2.724, 2.872], [-6.291, 0.0, 2.872], [-3.145, 0.0, 2.872], [-4.718, 2.724, 2.872], [0.0, 0.0, 2.872], [-1.573, 2.724, 2.872], [-3.145, 5.448, 2.872], [-4.742, -2.716, 4.791], [-6.274, 0.02, 4.778], [-3.181, 0.006, 4.773], [-4.712, 2.699, 4.78], [0.023, 0.02, 4.788], [-1.566, 2.697, 4.796], [-3.148, 5.452, 4.814], [-6.285, -3.632, 5.471], [-1.531, 4.526, 5.332], [-4.732, -0.91, 5.464], [-6.287, 1.822, 5.457], [-1.582, -0.847, 5.328], [-3.144, 1.802, 5.45], [-4.757, 4.511, 5.337], [-3.149, 5.486, 7.449], [-1.599, -0.871, 7.289], [-3.108, 1.775, 7.456], [-6.283, 1.859, 7.462], [-4.773, -0.937, 7.455], [-1.556, 4.556, 7.32], [-4.711, 4.51, 7.326], [-4.653, 2.738, 7.994], [-1.586, 2.791, 7.976], [-3.156, -0.092, 8.023], [-6.283, -3.636, 7.587], [-6.356, 0.036, 8.032], [-1.642, 8.098, 8.033], [-4.623, -2.75, 8.052], [-3.062, 4.625, 10.036], [-3.37, -0.462, 9.869], [-1.468, 3.268, 9.868], [-4.178, 2.865, 9.91], [-0.522, -0.089, 9.866], [-6.634, 0.358, 9.9], [-4.356, -3.177, 9.901], [-6.319, -3.634, 10.269], [-4.728, 0.916, 10.336], [-2.069, -0.098, 11.434], [-7.34, 1.729, 11.443], [-4.171, -1.84, 11.488], [-6.787, -1.032, 11.531], [-5.354, 3.571, 11.57], [-2.621, 2.574, 11.616], [-3.151, 5.371, 12.788], [-4.716, 0.835, 12.988], [-6.298, -3.7, 13.004], [-7.09, 0.372, 13.755], [-3.925, -3.238, 13.778], [-2.362, 1.261, 13.822], [-0.788, -0.545, 13.744], [-5.499, -1.433, 13.8], [-3.949, 3.117, 13.795], [-6.303, 2.648, 14.638], [-3.13, -1.002, 14.649], [-1.594, 3.568, 14.621], [-2.134, 6.248, 16.005], [-5.28, -2.832, 16.026], [-3.714, 1.71, 16.043], [-1.024, 0.85, 16.036], [-5.745, -0.053, 16.036], [-4.169, 4.492, 16.025], [-3.156, -0.981, 17.442], [-1.578, 3.548, 17.432], [-6.3, 2.643, 17.434], [-0.795, -0.541, 18.276], [-5.515, -1.438, 18.274], [-3.938, 3.1, 18.261], [-2.367, 1.279, 18.276], [-7.089, 0.372, 18.272], [-3.938, -3.252, 18.264], [-6.296, -3.713, 19.089], [-4.728, 0.834, 19.113], [-3.156, 5.364, 19.101], [-2.128, -0.102, 20.555], [-6.85, -1.013, 20.548], [-5.288, 3.518, 20.483], [-2.602, 2.671, 20.502], [-7.316, 1.747, 20.533], [-4.171, -1.853, 20.517]]}, "structure_relaxed_in_r2scan": {"lattice_angstrom": [[-1.573, 8.172, 0.0], [-6.291, -5.448, 0.0], [0.548, 1.756, 37.524]], "species": ["Ta", "Ta", "Ta", "Si", "Si", "Si", "Si", "Si", "Si", "Ta", "Ta", "Ta", "Ta", "Ta", "Ta", "Ta", "Ta", "N", "N", "N", "N", "N", "N", "N", "Ga", "Ga", "Ga", "Ga", "Ga", "Ga", "Ga", "N", "N", "N", "N", "N", "N", "N", "Al", "Al", "Al", "Al", "Al", "Al", "Al", "N", "N", "N", "N", "N", "N", "N", "Ga", "Ga", "Ga", "Ga", "Ga", "Ga", "Ga", "N", "N", "N", "N", "N", "N", "N", "Al", "Al", "Al", "Al", "Al", "Al", "Al", "N", "N", "N", "N", "N", "N", "N", "Ga", "Ga", "Ga", "Ga", "Ga", "Ga", "Ga", "N", "N", "N", "N", "N", "N", "N", "Al", "Al", "Al", "Al", "Al", "Al", "Al", "N", "N", "N", "N", "N", "N", "N", "Ga", "Ga", "Ga", "Ga", "Ga", "Ga", "Ga", "Al", "N", "N", "N", "N", "N", "N", "Al", "Al", "Al", "N", "Al", "Al", "Al", "Ta", "N", "N", "N", "N", "N", "N", "Ta", "Ta", "Ta", "Ta", "Ta", "Ta", "Ta", "Ta", "Ta", "Ta", "Ta", "Si", "Si", "Si", "Si", "Si", "Si", "Ta", "Ta", "Ta", "Ta", "Ta", "Ta", "Ta", "Ta", "Ta", "Ta", "Ta", "Ta", "Si", "Si", "Si", "Si", "Si", "Si", "Ta", "Ta", "Ta", "Ta", "Ta", "Ta", "Ta", "Ta", "Ta"], "cartesian_positions_angstrom": [[-0.462, 0.022, -15.569], [-3.617, 3.653, -15.49], [-5.193, -0.914, -15.471], [-5.993, 3.174, -14.687], [-4.399, 1.352, -14.682], [-2.807, 5.962, -14.59], [-2.783, -0.443, -14.626], [-1.269, 4.081, -14.601], [-5.988, -3.18, -14.607], [-6.723, 0.875, -13.741], [-3.632, -2.731, -13.754], [-2.065, 1.821, -13.738], [-5.928, -4.791, -12.533], [-4.688, 2.724, -12.468], [-2.673, 4.67, -12.433], [-3.964, -0.007, -12.446], [-6.224, -1.807, -12.331], [0.003, 0.04, -10.578], [-1.494, 2.798, -10.508], [-3.095, 5.404, -10.531], [-3.193, -0.028, -10.522], [-6.268, -0.111, -10.489], [-4.809, -2.675, -10.496], [-4.715, 2.726, -10.453], [-1.57, -0.918, -9.979], [-6.315, 1.73, -9.948], [-3.053, 1.837, -9.932], [-4.777, 4.606, -9.934], [-6.301, -3.617, -9.774], [-1.536, 4.537, -9.724], [-4.727, -0.93, -9.721], [-1.569, -0.911, -7.957], [-6.297, 1.799, -7.939], [-3.127, 1.817, -7.93], [-4.728, 4.553, -7.931], [-6.294, -3.646, -7.831], [-1.576, 4.545, -7.8], [-4.707, -0.907, -7.797], [-4.718, 2.723, -7.384], [-1.572, 8.146, -7.334], [-3.166, 5.46, -7.327], [-3.119, 0.01, -7.327], [-1.58, 2.716, -7.29], [-4.712, -2.737, -7.29], [-6.286, 0.013, -7.283], [-4.717, -2.732, -5.401], [-6.286, 0.006, -5.397], [-3.132, 0.005, -5.425], [-4.717, 2.722, -5.46], [0.001, -0.013, -5.43], [-1.576, 2.722, -5.402], [-3.156, 5.453, -5.425], [-6.294, -3.642, -4.763], [-1.578, 4.545, -4.765], [-4.708, -0.908, -4.765], [-6.284, 1.823, -4.764], [-1.57, -0.909, -4.759], [-3.153, 1.817, -4.765], [-4.716, 4.53, -4.765], [-6.291, -3.632, -2.798], [-1.573, 4.54, -2.798], [-4.718, -0.908, -2.798], [-6.291, 1.816, -2.798], [-1.573, -0.908, -2.798], [-3.145, 1.816, -2.798], [-4.718, 4.54, -2.798], [-4.718, -2.724, -2.226], [-6.291, 0.0, -2.226], [-3.145, 0.0, -2.226], [-4.718, 2.724, -2.226], [0.0, 0.0, -2.226], [-1.573, 2.724, -2.226], [-3.145, 5.448, -2.226], [-4.718, -2.724, -0.334], [-6.291, 0.0, -0.334], [-3.145, 0.0, -0.334], [-4.718, 2.724, -0.334], [0.0, 0.0, -0.334], [-1.573, 2.724, -0.334], [-3.145, 5.448, -0.334], [-6.291, -3.632, 0.334], [-1.573, 4.54, 0.334], [-4.718, -0.908, 0.334], [-6.291, 1.816, 0.334], [-1.573, -0.908, 0.334], [-3.145, 1.816, 0.334], [-4.718, 4.54, 0.334], [-6.291, -3.632, 2.3], [-1.573, 4.54, 2.3], [-4.718, -0.908, 2.3], [-6.291, 1.816, 2.3], [-1.573, -0.908, 2.3], [-3.145, 1.816, 2.3], [-4.718, 4.54, 2.3], [-4.718, -2.724, 2.872], [-6.291, 0.0, 2.872], [-3.145, 0.0, 2.872], [-4.718, 2.724, 2.872], [0.0, 0.0, 2.872], [-1.573, 2.724, 2.872], [-3.145, 5.448, 2.872], [-4.75, -2.724, 4.766], [-6.294, 0.016, 4.776], [-3.184, 0.002, 4.755], [-4.716, 2.695, 4.758], [0.008, 0.013, 4.768], [-1.575, 2.712, 4.783], [-3.154, 5.446, 4.762], [-6.299, -3.638, 5.485], [-1.564, 4.538, 5.394], [-4.741, -0.917, 5.462], [-6.292, 1.831, 5.473], [-1.593, -0.875, 5.356], [-3.148, 1.8, 5.467], [-4.753, 4.511, 5.358], [-3.234, 5.481, 7.658], [-1.632, -0.885, 7.28], [-3.11, 1.775, 7.432], [-6.288, 1.868, 7.447], [-4.778, -0.953, 7.431], [-1.582, 4.572, 7.38], [-4.743, 4.496, 7.283], [-4.635, 2.751, 8.058], [-1.587, 2.767, 8.001], [-3.179, -0.082, 8.039], [-6.306, -3.656, 7.507], [-6.308, 0.06, 8.018], [-1.661, 8.083, 8.025], [-4.653, -2.783, 8.019], [-2.326, 5.051, 10.046], [-3.325, -0.491, 9.89], [-1.359, 3.188, 9.891], [-4.136, 2.827, 9.902], [-0.49, -0.165, 9.886], [-6.642, 0.333, 9.93], [-4.426, -3.177, 9.858], [-6.272, -3.705, 10.357], [-4.693, 0.893, 10.405], [-2.005, -0.065, 11.501], [-7.239, 1.773, 11.591], [-4.118, -1.842, 11.461], [-6.708, -1.035, 11.668], [-5.182, 3.649, 11.504], [-2.57, 2.607, 11.604], [-3.077, 5.408, 12.859], [-4.639, 0.852, 13.044], [-6.202, -3.692, 13.064], [-7.017, 0.395, 13.846], [-3.832, -3.22, 13.804], [-2.28, 1.294, 13.842], [-0.711, -0.533, 13.829], [-5.404, -1.419, 13.868], [-3.856, 3.15, 13.82], [-6.208, 2.666, 14.67], [-3.048, -0.976, 14.674], [-1.505, 3.581, 14.668], [-2.013, 6.281, 16.106], [-5.158, -2.796, 16.089], [-3.581, 1.754, 16.11], [-0.974, 0.856, 16.106], [-5.694, -0.033, 16.116], [-4.114, 4.492, 16.077], [-3.075, -0.955, 17.541], [-1.498, 3.565, 17.537], [-6.213, 2.661, 17.536], [-0.712, -0.516, 18.362], [-5.431, -1.417, 18.349], [-3.857, 3.123, 18.346], [-2.283, 1.301, 18.379], [-7.007, 0.392, 18.382], [-3.851, -3.23, 18.347], [-6.21, -3.685, 19.155], [-4.64, 0.849, 19.192], [-3.077, 5.391, 19.193], [-2.009, -0.076, 20.64], [-6.738, -0.987, 20.657], [-5.188, 3.566, 20.595], [-2.565, 2.67, 20.615], [-7.266, 1.754, 20.641], [-4.119, -1.849, 20.598]]}}], "notes_on_the_results": {"notes": ["in cell 1 the two interfaces together hold much more N than the semiconductor's formula gives, as the search could add and remove atoms; a real contact with less N to draw on could have another barrier", "the search could add or remove atoms at the chemical potentials given, as if from a reservoir, and the interface energy includes what that gained; had the two crystals been their only source, with pure elements left over or the alloy's proportions shifted, the same cells would give 2.69 J/m², or less if those elements reacted in turn"]}, "run_times": ["structure search with the learned potential PET-MAD (180 atoms): 1,023 s on 16 vCPUs (AMD EPYC).", "r²SCAN relaxation in our DFT code (180 atoms): 321 s on 16 vCPUs (AMD EPYC).", "r²SCAN single point in our DFT code (180 atoms): 1,092 s on 16 vCPUs (AMD EPYC)."]}